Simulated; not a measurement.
{"formula": "Mg2ZnSeS2", "space_group": "Cmc2_1", "property": "relaxed structure and formation energy", "method": {"name": "r²SCAN", "program": "dft", "known_error": "On compounds other than oxides and halides in our tests, it missed measured formation enthalpies by 0.06 eV per atom and volumes by 1.6% on average. Its competing phases and elements may have used any of our builds. Put on one zero, their energies agreed within 0.13 meV per atom in nine of ten, but about one magnetic run in fifty ended in another state."}, "notes": ["A learned potential took the relaxation's first steps, and DFT finished it. No distortion of lower symmetry was looked for, except any that an order of spins or orbitals brings, so the crystal may be unstable against one.", "The hull is built from a list of measured and predicted phases of these elements, in the same method. Most of those were relaxed by a learned potential and then loosely by DFT, which in a few left the potential's cell as it was.", "Our list of phases has no other structure of this formula, so none was compared.", "The gap in r²SCAN is typically 20 to 30% too narrow, by our tests."], "values": {"formation_energy_eV_per_atom": -1.366, "energy_above_hull_meV_per_atom": 36, "cohesive_energy_eV_per_atom": 3.59, "band_gap_eV": 3.38, "gap_is_direct": true, "least_direct_gap_eV": 3.38, "density_g_per_cm3": 3.13, "volume_Å3_per_atom": 22.75, "magnetic_order": "none", "dimensions_of_bonding": 3, "is_polar": true, "nearest_neighbours_Å": {"Zn–S": 2.35, "Mg–S": 2.45, "Zn–Se": 2.46}, "neighbours": {"Mg": "3 S (2 at 2.45 and 1 at 2.46 Å) and 1 Se at 2.57 Å [MgS₃Se tetrahedron]", "Zn": "2 S at 2.35 Å and 2 Se at 2.46 Å [ZnS₂Se₂ tetrahedron, angles 106 to 113°]", "Se": "2 Zn at 2.46 Å and 2 Mg at 2.57 Å", "S": "1 Zn at 2.35 Å and 3 Mg (2 at 2.45 and 1 at 2.46 Å)"}, "shortest_distances_of_other_pairs_Å": {"Mg–Zn": 3.94, "Mg–Mg": 3.97}, "lowest_mixture_of_other_formulas": [{"formula": "MgS", "space_group": "Fm-3m", "share_of_atoms": 0.667, "formation_energy_eV_per_atom": -1.677, "structure_is_from": "the Materials Project"}, {"formula": "ZnSe", "space_group": "F-43m", "share_of_atoms": 0.333, "formation_energy_eV_per_atom": -0.851, "structure_is_from": "the Materials Project"}], "energy_above_that_mixture_meV_per_atom": 36}, "structure": {"cell": {"a": 11.991, "b": 6.971, "c": 6.532}, "sites": [["Mg", "8b", 0.1706, 0.1625, 0], ["Zn", "4a", 0, 0.3251, 0.4845], ["Se", "4a", 0, 0.3421, 0.8607], ["S", "8b", 0.163, 0.1692, 0.3759]], "relaxed_in": "r²SCAN", "before_relaxation": {"source": "a calculated one from the Alexandria database", "space_group": "Cmc2_1", "cell": {"a": 12.09, "b": 7.03, "c": 6.58}, "sites": [["Mg", "8b", 0.1709, 0.1626, 0], ["Zn", "4a", 0, 0.3244, 0.4842], ["Se", "4a", 0, 0.3417, 0.8616], ["S", "8b", 0.1634, 0.1684, 0.3758]]}}, "notes_on_the_results": {"notes": ["Through its 1 Se and 3 S, Mg shares corners with 7 Mg (Mg–S/Se–Mg 106 to 108°) and 5 Zn. Through its 2 Se and 2 S, Zn shares corners with 10 Mg and 2 Zn (Zn–Se–Zn 112°).", "The formation energy is relative to hcp Mg, hcp Zn, trigonal Se and orthorhombic S₈.", "No moments survive from a start with parallel spins.", "The band gap is direct, at Γ."]}, "run_times": {"relaxation_and_ground_state": ["The learned potential PET-MAD, first guess at the structure, which DFT may not use (12 atoms): 11 s on 4 vCPUs (AMD EPYC).", "r²SCAN single point, 2 runs (12 atoms): 14 s (36 k-points, spin-polarised) and 33 s (160 k-points) on 4 vCPUs (Intel Xeon).", "r²SCAN relaxation (12 atoms, 36 k-points, 3 steps): 12 s on 4 vCPUs (Intel Xeon 6975P-C).", "r²SCAN single point with band energies, 2 runs (12 atoms, 36 k-points): 10 s (bands at 4 k-points) and 24 s (bands at 56 k-points) on 4 vCPUs (Intel Xeon).", "Together these used 6.9 vCPU-minutes."]}}